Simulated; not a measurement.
{"formula": "FeRh4Ga3", "space_group": "P4/mmm", "property": "magnetic moments under pressure", "method": {"name": "r²SCAN, from cells of slightly less and more volume with the shape and atoms relaxed, at 0 K", "program": "dft", "known_error": "In our tests of r²SCAN on three strongly magnetic metals, the net moment's fall with pressure was within 12% of the measured one in two of them, but three times too small in YFe₂, and in 29 crystals whose d ln m/d ln V was 1 or more, another meta-GGA found no magnetic order in half, and typically differed by a factor of two in the rest."}, "notes": ["The remaining notes are on the crystal's structure and ground state.", "r²SCAN can give a metal moments that are too large, or that the real one lacks, and can choose the wrong order."], "values": {"log_moment_slope_with_log_volume": 0.42, "hydrostatic_bulk_modulus_GPa": 215}, "structure": {"cell": {"a": 4.24, "c": 5.987}, "sites": [["Fe", "1a", 0, 0, 0], ["Rh", "4i", 0, 0.5, 0.2509], ["Ga", "1b", 0, 0, 0.5], ["Ga", "1c", 0.5, 0.5, 0], ["Ga", "1d", 0.5, 0.5, 0.5]], "relaxed_in": "r²SCAN", "starting_structure": "a calculated one from the Alexandria database"}, "ground_state": {"method": "r²SCAN", "program": "dft", "energy_above_hull_meV_per_atom": 0, "magnetic_order": "antiferromagnetic"}, "notes_on_the_results": {"notes": ["With 2% less and more volume (steps of 0.02 in ln V), and the shape and atoms relaxed, in the same magnetic order, the pressure changes by +4.52 and −4.10 GPa, which is a bulk modulus of 215 GPa. Each 1% of volume changes a by 0.33% and c by 0.33%.", "The integral of the spin density's size, which is 0.61 μB per atom, changes by −0.84% when squeezed and by +0.84% when stretched, so d ln m/d ln V is 0.42."]}, "run_times": {"this_property": ["r²SCAN relaxation in a fixed cell, 7 runs (16 atoms, 432 k-points, spin-polarised): from 10 s (2 steps) to 42 s (3 steps) on 16 vCPUs, summing to 2.4 min."]}}